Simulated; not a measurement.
{"formula": "Mn2Pd4Pt3", "space_group": "C2/m", "property": "magnetic ground state among collinear orders", "method": {"name": "r²SCAN", "program": "dft", "known_error": "On metals of V to Ni other than oxides and halides in our tests, it told rightly whether a magnet has a net moment or is an antiferromagnet in 82 of 96, made strong magnets' net moments 14% too large on average, and gave moments to 13 of 22 that have no magnetic order. Its competing phases and elements may have used any of our builds. Put on one zero, their energies agreed within 0.13 meV per atom in nine of ten, but about one magnetic run in fifty ended in another state."}, "notes": ["The moments are spins alone, and a site's is that within a sphere whose radius is about 0.4 of its atom's shortest bond.", "A label such as Pd1 counts that element's sites, in the structure's order.", "The values with spin–orbit coupling rest on a further run, with no atom moved and the spins started along c. All the others leave it out.", "Plain r²SCAN's moments in the antiferromagnetic metals that we tested were about right where the measured ones are large, but 1 to 2 μB too high where those are about 2 μB or less. Plain r²SCAN also gives moments, small or large, to many metals that have no magnetic order."], "caution": "Some of these results are doubtful; see the notes after them.", "structure": {"cell": {"a": 8.696, "b": 3.944, "c": 8.253, "beta": 107.93}, "sites": [["Mn", "4i", 0.335, 0, 0.7783], ["Pd", "4i", 0.0045, 0, 0.6685], ["Pd", "4i", 0.3328, 0, 0.1084], ["Pt", "2a", 0, 0, 0], ["Pt", "4i", 0.3317, 0, 0.4472]], "relaxed_in": "r²SCAN", "starting_structure": "a calculated one from the Alexandria database"}, "values": {"magnetic_order": "antiferromagnetic", "kind_of_order_is_decided_in_this_method": true, "net_moment_μB_per_formula_unit": 0.0, "site_moments_μB": {"Mn": [4.13, -4.13], "Pd1": [0.04, -0.04]}, "with_spin_orbit": {"sizes_of_spin_moments_μB": {"Mn": 4.12}}, "without_it_on_the_same_k_points": {"sizes_of_spin_moments_μB": {"Mn": 4.13}}, "list_of_orders": [{"order": "the ground state's order (spins opposed in all of the Mn–Mn pairs at 3.90 Å, none at 3.95 Å, half at 4.79 Å and all at 7.30 Å)", "energy_meV_per_magnetic_atom": -67}, {"order": "spins opposed in none of the Mn–Mn pairs at 3.90 Å, none at 3.95 Å, all at 4.79 Å and half at 7.30 Å", "energy_meV_per_magnetic_atom": -64}, {"order": "spins opposed in all of the Mn–Mn pairs at 3.90 Å, none at 3.95 Å, half at 4.79 Å and half at 7.30 Å", "energy_meV_per_magnetic_atom": -58}, {"order": "spins opposed in all of the Mn–Mn pairs at 3.90 Å, none at 3.95 Å, 3/4 at 4.79 Å and none at 7.30 Å", "energy_meV_per_magnetic_atom": -53}, {"order": "parallel spins", "energy_meV_per_magnetic_atom": 0}]}, "ground_state": {"method": "r²SCAN", "program": "dft", "energy_above_hull_meV_per_atom": 34}, "notes_on_the_results": {"notes": ["By their coarse meshes of k-points, the list's energies can be several meV off.", "Spins are opposed in all of the Mn–Mn pairs at 3.89 Å and in none at 3.94 Å. The spins form alternating (001) layers, 3.5 to 4.4 Å apart.", "This is the lowest state found from 12 collinear starts. The list's distances and energies, per Mn, are from rougher runs with fewer k-points, on the structure relaxed from parallel spins. With the two compared states relaxed and with the full k-points, this state lies 69 meV per Mn below parallel spins. The list leaves out further states, from −50 up."]}}